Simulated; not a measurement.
{"formula": "TiVO4", "space_group": "I4_1md", "property": "relaxed structure and formation energy", "method": {"name": "r²SCAN+U (U = 1.4 eV on Ti and 1 eV on V)", "program": "dft", "known_error": "On oxides and halides with a U in our tests, it missed measured formation enthalpies by 0.03 eV per atom and volumes by 1% on average. Its competing phases and elements may have used one too. Put on one zero, their energies agreed within 0.13 meV per atom in nine of ten, but about one magnetic run in fifty ended in another state."}, "notes": ["A learned potential took the relaxation's first steps, and DFT finished it. No distortion of lower symmetry was looked for, except any that an order of spins or orbitals brings, so the crystal may be unstable against one.", "The hull is built from a list of measured and predicted phases of these elements, in the same method. Most of those were relaxed by a learned potential and then loosely by DFT, which in a few left the potential's cell as it was.", "The energies of the metals with a U, and of O₂, F₂ and Cl₂, each have a shift that is fitted to measured formation enthalpies.", "A label such as O1 counts that element's sites, in the structure's order.", "The formation energy is relative to Ti's fitted energy, V's fitted energy and O₂'s fitted energy.", "The relaxed crystal is itself among the listed phases, one from the Materials Project.", "In our tests on six oxides and oxyhalides of Ti or V with one d electron, the gap in r²SCAN with a U was 0.1 to 0.7 eV too narrow in three, but about 0.8 too wide in the three whose measured gaps are only 0.1 to 0.2 eV.", "r²SCAN+U can choose the wrong magnetic order, or give one to a crystal that really has none.", "A U can give moments to a compound with one d electron that really has none, as it does the metal SrVO₃, and VO₂, whose ions really pair."], "caution": "Some of these results are doubtful; see the notes after them.", "values": {"formation_energy_eV_per_atom": -2.862, "energy_above_hull_meV_per_atom": 21, "band_gap_eV": 0.76, "gap_is_direct": true, "least_direct_gap_eV": 0.76, "density_g_per_cm3": 4.45, "volume_Å3_per_atom": 10.13, "magnetic_order": "ferromagnetic", "kind_of_order_is_decided_in_this_method": false, "net_moment_μB_per_formula_unit": 1.0, "dimensions_of_bonding": 3, "is_polar": true, "nearest_neighbours_Å": {"V–O": 1.89, "Ti–O": 1.93}, "neighbours": {"Ti": "6 O (2 at 1.93, 2 at 1.95 and 2 at 1.99 Å) [TiO₆ octahedron, angles 81 to 98°]", "V": "6 O (2 at 1.89, 2 at 1.94 and 2 at 1.99 Å) [VO₆ octahedron, angles 80 to 99°]", "O1": "2 Ti at 1.93 and 1.95 Å and 1 V at 1.94 Å", "O2": "2 V at 1.89 and 1.99 Å and 1 Ti at 1.99 Å"}, "shortest_distances_of_other_pairs_Å": {"Ti–V": 2.95, "Ti–Ti": 3.53, "V–V": 3.53}, "lowest_mixture_of_other_formulas": [{"formula": "TiO2", "space_group": "I4_1/amd", "share_of_atoms": 0.5, "formation_energy_eV_per_atom": -3.301, "structure_is_from": "the Materials Project"}, {"formula": "VO2", "space_group": "P2_1/c", "share_of_atoms": 0.5, "formation_energy_eV_per_atom": -2.465, "structure_is_from": "our own calculations"}], "energy_above_that_mixture_meV_per_atom": 21}, "structure": {"cell": {"a": 6.401, "c": 5.936}, "sites": [["Ti", "4a", 0, 0, 0], ["V", "4a", 0, 0, 0.4961], ["O", "8b", 0, 0.1953, 0.2466], ["O", "8b", 0, 0.2046, 0.7482]], "relaxed_in": "r²SCAN+U (U = 1.4 eV on Ti and 1 eV on V)", "before_relaxation": {"source": "a calculated one from the Alexandria database", "space_group": "I4_1md", "cell": {"a": 6.492, "c": 5.988}, "sites": [["Ti", "4a", 0, 0, 0], ["V", "4a", 0, 0, 0.4958], ["O", "8b", 0, 0.1954, 0.243], ["O", "8b", 0, 0.203, 0.7478]]}}, "notes_on_the_results": {"notes": ["Through its 6 O, Ti shares edges with 2 V, and corners with 4 Ti (Ti–O–Ti 131°) and 4 V. Through its 6 O, V shares edges with 2 Ti, and corners with 4 Ti and 4 V (V–O–V 131°).", "Another structure of this formula, one from Alexandria in space group C2/m, lies 16 meV per atom below the crystal. That structure has a formation energy of −2.878 eV per atom and 11.7 Å³ per atom, and is listed with 12 atoms in its primitive cell. On its own mesh of k-points, that structure's gap is 1.2 eV in r²SCAN+U (a full calculation may find another magnetic order, and a gap that differs by about 1 eV).", "The TiO₂ in the mixture lies 8 meV per atom below its usual form, which is in space group P4_2/mnm (COD 9001681).", "Another structure of this formula, one from the Materials Project in space group P2_1/c, lies 34 meV per atom above the crystal.", "The magnetic order is undecided, since the lowest states are too close to rank with confidence.", "The gap depends on the order: in r²SCAN+U and on the same k-points, another state, with opposed spins and no net moment, has a gap that is 0.22 eV wider.", "Occupations of the d shells' natural orbitals, out of 1 for each spin, with U = 1.4 eV on Ti and 1 eV on V: Ti, majority 0.31, 0.30, 0.17, 0.16, 0.13 and minority 0.30, 0.29, 0.17, 0.16, 0.13; V, majority 0.97, 0.36, 0.30, 0.23, 0.21 and minority 0.30, 0.29, 0.18, 0.16, 0.09.", "The electrons with a U may settle in several states, and this is the lowest that a search found in this cell.", "The band gap is direct, at the zone-boundary point k = (0.5, 0, 0.5). Both edges of the gap belong to the majority spin. Here k is in the reciprocal axes of the conventional cell."]}, "run_times": {"relaxation_and_ground_state": ["The learned potential PET-OMat, first guess at the structure, which DFT may not use (12 atoms): 12 s on 4 vCPUs (AMD EPYC).", "r²SCAN+U single point, 14 runs: from 5 s (12 atoms, 5×5×5 k-mesh, light settings) to 27 s (24 atoms, 48 k-points, spin-polarised, light settings) on 4 vCPUs (AMD EPYC), summing to 3.0 min.", "r²SCAN+U single point, 6 runs (spin-polarised): from 13 s (24 atoms, 64 k-points, light settings) to 2.4 min (48 atoms, 96 k-points) on 16 vCPUs (AMD EPYC), summing to 4.9 min.", "r²SCAN+U search for the lowest filling of the orbitals, 2 runs (12 atoms, 3×3×3 k-mesh, spin-polarised, light settings): 7 to 23 s each on 4 vCPUs (AMD EPYC).", "r²SCAN+U relaxation (12 atoms, 192 k-points, spin-polarised, 7 steps): 17 s on 16 vCPUs (AMD EPYC).", "r²SCAN+U single point with band energies (12 atoms, 384 k-points, bands at 94 k-points, spin-polarised): 15 s on 16 vCPUs (AMD EPYC).", "r²SCAN+U single point with band energies (12 atoms, 384 k-points, bands at 5 k-points, spin-polarised): 22 s on 4 vCPUs (AMD EPYC).", "Together these used 1.7 vCPU-hours."]}}